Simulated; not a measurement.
{"formula": "C12H18Cl4N2", "space_group": "P-1", "property": "Bader charges", "method": {"name": "r²SCAN+rVV10, with Bader's analysis of the density", "program": "our DFT code", "known_error": "In our tests on over 100 crystals, our DFT code's and VASP's mean charges of an element differed by 0.01 e in the median, and by about 0.3 e at most, in perchlorates, where our DFT code's match a calculation with all the electrons."}, "notes": ["Sites are numbered by element in the order of the structure's list, and are given only where an element's atoms differ by 0.05 e or more.", "A Bader charge is not an oxidation state: in a salt it's usually smaller, and in an alloy it also counts how the atoms share the space.", "Our own script averages the atoms' charges, and gives any maximum of the density on a bond between two like atoms of a non-metal or metalloid to those atoms.", "The remaining notes are on the crystal's structure and ground state.", "In a crystal of molecules, the gap in r²SCAN+rVV10 was typically 35 to 45% narrower than by G₀W₀ in our tests."], "structure": {"cell": {"a": 5.525, "b": 9.182, "c": 15.05, "alpha": 101.17, "beta": 89.37, "gamma": 95.58}, "sites": [["C", "2i", -0.0041, 0.3525, 0.3683], ["C", "2i", 0.0513, 0.4185, 0.2857], ["C", "2i", 0.0731, 0.5516, 0.8605], ["C", "2i", 0.098, 0.7648, 0.4752], ["C", "2i", 0.1066, 0.2009, 0.4735], ["C", "2i", 0.1708, 0.7855, 0.8158], ["C", "2i", 0.1523, 0.2591, 0.3956], ["C", "2i", 0.2103, 0.6147, 0.5802], ["C", "2i", 0.2572, 0.6729, 0.5025], ["C", "2i", 0.2727, 0.5861, 0.9316], ["C", "2i", 0.3739, 0.8274, 0.8851], ["C", "2i", 0.4445, 0.1463, 0.7389], ["H", "2i", -0.0022, 0.1705, 0.1544], ["H", "2i", 0.0469, 0.4311, 0.837], ["H", "2i", 0.0682, 0.5404, 0.3042], ["H", "2i", 0.0986, 0.4116, 0.1084], ["H", "2i", 0.134, 0.8103, 0.4144], ["H", "2i", 0.2171, 0.8385, 0.7581], ["H", "2i", 0.1673, 0.7889, 0.9973], ["H", "2i", 0.2298, 0.1282, 0.4937], ["H", "2i", 0.2296, 0.3863, 0.2587], ["H", "2i", 0.2226, 0.5371, 0.9903], ["H", "2i", 0.3123, 0.2321, 0.3556], ["H", "2i", 0.3337, 0.5424, 0.6012], ["H", "2i", 0.3919, 0.9472, 0.9115], ["H", "2i", 0.3064, 0.1245, 0.788], ["H", "2i", 0.4181, 0.6467, 0.4631], ["H", "2i", 0.4709, 0.7732, 1.0062], ["H", "2i", 0.4418, 0.5448, 0.9037], ["H", "2i", 0.5464, 0.7927, 0.8566], ["N", "2i", 0.1376, 0.6242, 0.7844], ["N", "2i", 0.3203, 0.7506, 0.9626], ["Cl", "2i", 0.179, 0.1965, 0.9429], ["Cl", "2i", 0.2693, 0.8635, 0.2104], ["Cl", "2i", 0.3955, 0.0126, 0.6379], ["Cl", "2i", 0.4179, 0.3288, 0.7205]], "relaxed_in": "r²SCAN+rVV10", "starting_structure": "a measured one from the Crystallography Open Database"}, "values": {"mean_charges_e": {"C": 0.14, "H": 0.1, "N": -1.1, "Cl": -0.33}, "charges_of_unlike_sites_e": {"C1": -0.02, "C2": 0.35, "C3": 0.35, "C4": -0.05, "C5": -0.04, "C6": 0.35, "C7": -0.05, "C8": -0.03, "C9": -0.04, "C10": 0.29, "C11": 0.28, "C12": 0.34, "H1": 0.01, "H2": 0.07, "H3": 0.04, "H4": 0.0, "H5": 0.05, "H6": 0.06, "H7": 0.48, "H8": 0.06, "H9": -0.01, "H10": 0.06, "H11": 0.04, "H12": 0.04, "H13": 0.08, "H14": 0.2, "H15": 0.05, "H16": 0.48, "H17": 0.05, "H18": 0.05, "N1": -1.07, "N2": -1.13, "Cl1": -0.76, "Cl2": -0.2, "Cl3": -0.18, "Cl4": -0.19}, "mean_basin_volumes_Å3": {"C": 9.3, "H": 6.2, "N": 11.1, "Cl": 31.0}}, "ground_state": {"method": "r²SCAN+rVV10", "program": "our DFT code", "energy_above_hull_meV_per_atom": 198, "magnetic_order": "none"}, "notes_on_the_results": {"notes": ["The remaining notes are on the crystal's structure and ground state.", "Its volume ends 7% smaller than in the measured structure from which it began. The calculation leaves out thermal and zero-point expansion."]}, "run_times": {"this_property": ["Our DFT code, r²SCAN+rVV10 single point with Bader charges (72 atoms, 60 k-points): 39 s on 16 vCPUs (AMD EPYC)."]}}